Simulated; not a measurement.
{"conductor": "TiSi (FeB type)", "space_group": "Pnma (62)", "shape": "a free-standing wire along [010]", "atoms_in_the_bare_cut's_repeat": "Ti10Si10", "nominal_diameter_nm_at_r²SCAN's_lattice": 1.02, "series": ["The wires of TiSi (FeB type) along [010]"], "about": "The ballistic conductance counts the channels that are open along the current, with the atoms at rest. It's the most that this perfect periodic structure could pass, with ideal contacts, and isn't a resistivity: a real line conducts far less once it's longer than a mean free path, and roughness can scatter its surface's states most.", "method": "Plane-wave PAW DFT in VASP, in r²SCAN, PBEsol and RPBE, at 450 eV, with the datasets Si and Ti_pv, about 11 Å of vacuum and no dipole correction. The structure is r²SCAN's, and in PBEsol and RPBE it's scaled evenly to that method's own bulk volume, without being relaxed again. The self-consistent run, which gives the work function, has a Gaussian smearing of 0.06 eV, and k-points that span 60 Å or more. In its fixed potential we took the bands and their slopes at 54 k-points in r²SCAN, on a mesh that is 3 times as fine near the Fermi level. Our own script then continued each level linearly across its cell of that mesh, found the chemical potential at 300 K, and averaged the number of open channels over the electrons' energies. The bulk's values are calculated likewise, along the same direction. The nominal diameter and cross-section are those of a cylinder that holds the conductor's atoms at the bulk's mean volume for an atom. The excess energy is at 0 K, over as much of the bulk crystal as its atoms make. 1 fΩ m² is 10⁻¹⁵ Ω m², and one quantum is 77.5 µS.", "structure_found_by": "Of the round cuts of about this diameter through the crystal, we took the one that breaks the fewest bonds for its girth and keeps near the formula, by a count of bonds and not by DFT. It keeps r²SCAN's bulk lattice along its axis, in the shortest repeat. PBEsol relaxed all its atoms, both as cut and from a shaken start with no symmetry. The shaken one ended no lower, to within 7 meV, so r²SCAN then relaxed the other. Longer repeats and other packings weren't searched, so it needn't be the lowest form, and a real wire might reconstruct or break up. r²SCAN's relaxation has 0.1 eV of smearing, and k-points that span 80 Å or more. With those it also tried a start with parallel moments and one with mixed signs. The cell is 0.226 eV lower with moments, so it was relaxed again with them. r²SCAN's final run at that structure had a largest moment of 1.22 μB and a conductance along [010] of 0.237 per fΩ m². It started from the relaxation's moments on the atoms, which needn't restart the relaxation's state. Another start ended 23 meV lower, with a largest moment of 1.17 μB and a conductance along [010] of 0.207 per fΩ m². On k-points that span 150 Å, a new start gained 22.1 meV at best. We then relaxed it once more, from that other start, with those k-points and the final run's smearing, and with each stage taking the last one's density. It then lay 33 meV below the first of those two states. The results are all at this last structure, where the other methods start from its moments, and take a start from larger ones only if it ends over 3 meV lower. Another magnetic order may be lower still.", "tests": "Our sums gave free electrons' exact conductance within 1% in one, two and three dimensions, but they can miscount at a node or a small gap, usually upwards, unless the mesh there is very fine. Several metals' bulk conductances are within about 1% of those that a second code, our DFT code, gave by another method, and CoSi's and CuAl2's within 3%. A finer mesh moved most tested bulks' by at most about 1%. In six wires, of Cu, Ru, Mo, NiAl, CoSi and NbAs, a cutoff of 600 eV, 5 Å more vacuum or denser k-points in the self-consistent run moved r²SCAN's conductance by at most 1.3%, its excess energy by 0.2% and its work function by 0.09 eV (2%). Two other settings matter more. ", "lab_check": "The conductance hasn't been checked against measurements. The work functions missed our check, on 24 clean faces of ten elements, in films of 1.5 nm or more, against Derry, Kern and Worth's recommended values (as arXiv:1902.07811 quotes them). On average r²SCAN's were 0.28 eV (5.9%) off, PBEsol's 0.20 eV (4.2%) and RPBE's 0.41 eV (8.7%), mostly too low, where our mark was 5%. Their changes between faces were 38 to 43% off, against a mark of 35%, though about 89% had the right sign.", "doubts": ["Some of these results are doubtful; see the notes after them."], "results": {"r²SCAN": {"ballistic_conductance_along": {"[010]": {"in_quanta_of_2e2_over_h": 2.15, "per_area_of_the_cross_section_per_fOhm_m2": 0.205, "the_bulk's_per_fOhm_m2": 0.251, "over_the_bulk's": 0.814, "quanta_with_the_chemical_potential_shifted_by_eV": {"-0.2": 4.02, "-0.1": 2.58, "+0.1": 2.95, "+0.2": 2.59}, "percent_in_the_up_spin": 54, "conductivity_over_the_bulk's_if_all_states_had_one_lifetime": 0.624}}, "density_of_states_at_the_chemical_potential_per_eV_and_atom_of_the_conductor": 0.275, "the_bulk's_density_of_states": 0.239, "work_function_eV": 3.84, "excess_energy_eV_per_atom": 0.888, "excess_energy_per_nominal_surface_J_m2": 2.45, "moments_in_the_atoms'_spheres_muB": {"least": -0.96, "most": 1.17, "sum": 0.56}}, "PBEsol": {"lengths_scaled_by": 0.9945, "ballistic_conductance_along": {"[010]": {"in_quanta_of_2e2_over_h": 3.85, "per_area_of_the_cross_section_per_fOhm_m2": 0.371, "the_bulk's_per_fOhm_m2": 0.263, "over_the_bulk's": 1.41, "quanta_with_the_chemical_potential_shifted_by_eV": {"-0.2": 4.63, "-0.1": 4.5, "+0.1": 3.63, "+0.2": 3.98}, "percent_in_the_up_spin": 38, "conductivity_over_the_bulk's_if_all_states_had_one_lifetime": 0.799}}, "density_of_states_at_the_chemical_potential_per_eV_and_atom_of_the_conductor": 0.598, "the_bulk's_density_of_states": 0.261, "work_function_eV": 3.86, "excess_energy_eV_per_atom": 0.94, "excess_energy_per_nominal_surface_J_m2": 2.62, "moments_in_the_atoms'_spheres_muB": {"least": -0.5, "most": 0.57, "sum": 0.31}}, "RPBE": {"lengths_scaled_by": 1.0103, "ballistic_conductance_along": {"[010]": {"in_quanta_of_2e2_over_h": 3.89, "per_area_of_the_cross_section_per_fOhm_m2": 0.363, "the_bulk's_per_fOhm_m2": 0.252, "over_the_bulk's": 1.44, "quanta_with_the_chemical_potential_shifted_by_eV": {"-0.2": 4.44, "-0.1": 3.82, "+0.1": 3.36, "+0.2": 3.83}, "percent_in_the_up_spin": 45, "conductivity_over_the_bulk's_if_all_states_had_one_lifetime": 0.831}}, "density_of_states_at_the_chemical_potential_per_eV_and_atom_of_the_conductor": 0.696, "the_bulk's_density_of_states": 0.273, "work_function_eV": 3.74, "excess_energy_eV_per_atom": 0.791, "excess_energy_per_nominal_surface_J_m2": 2.14, "moments_in_the_atoms'_spheres_muB": {"least": -0.84, "most": 0.7, "sum": 0.07}}}, "agreement_on_the_conductance_per_area": {"[010]": {"range_across_methods_as_percent_of_their_mean": 53, "it_is": "above the bulk's in some methods, and below it in others"}}, "inside_the_wire": {"about": "In r²SCAN. The shares of the conductance along [010] weigh each state by its projections on the atoms' spheres, which favour d orbitals.", "a_bond_joins_atoms_of_the_ideal_cut_within_A": 3.08, "percent_of_the_bulk's_bonds_lost": 25, "mean_change_in_a_bond's_length_percent": -0.4, "widest_distance_across_between_nuclei_A": 9.1, "percent_of_atoms_that_lost_a_bond": 70, "percent_of_the_conductance_on_those": 78}, "structure_in_r²SCAN": {"repeat_A": [[3.633, 0.0, 0.0]], "currents'_directions": {"[010]": [1.0, 0.0, 0.0]}, "atoms_A": [["Ti", 0.908, 4.367, 9.292], ["Si", 0.908, 6.782, 8.473], ["Ti", 2.725, 6.916, 10.235], ["Si", 2.725, 4.323, 11.097], ["Ti", 2.725, 5.699, 7.055], ["Si", 2.725, 3.197, 7.911], ["Si", 0.908, 5.739, 11.625], ["Si", 2.725, 8.393, 7.901], ["Ti", 2.725, 1.899, 10.319], ["Si", 0.908, 1.733, 8.3], ["Ti", 0.908, 3.331, 6.184], ["Ti", 0.908, 3.286, 12.501], ["Si", 0.908, 5.747, 4.959], ["Ti", 0.908, 9.161, 9.619], ["Ti", 2.725, 5.789, 13.344], ["Ti", 0.908, 7.978, 6.147], ["Ti", 0.908, 8.056, 12.511], ["Si", 2.725, 9.325, 11.358], ["Si", 2.725, 4.321, 4.632], ["Si", 0.908, 0.959, 11.867]], "their_moments_muB": [-0.01, -0.01, 0.06, 0.01, -0.02, 0.0, 0.02, -0.03, 0.19, -0.02, 0.13, -0.48, -0.02, 0.19, -0.96, 1.17, 0.26, -0.04, 0.03, 0.09]}, "notes_on_the_results": {"doubts": ["It has moments in r²SCAN, unlike the bulk in these runs. r²SCAN tends to overestimate a metal's moments, so they may be too large or spurious.", "In r²SCAN two starts ended in different states of the spins, and this is the lowest that we found."]}, "run_times": ["r²SCAN relaxation of a bulk crystal, in VASP, 2 runs (8 atoms): 117 to 236 s each on 16 vCPUs (AMD EPYC).", "r²SCAN bands of a bulk crystal, in VASP (8 atoms): 3,842 s on 32 vCPUs (AMD EPYC).", "PBEsol relaxation of a bulk crystal, in VASP, 2 runs (8 atoms): 34 to 178 s each on 16 vCPUs (Intel Xeon).", "PBEsol bands of a bulk crystal, in VASP (8 atoms): 1,099 s on 32 vCPUs (AMD EPYC).", "RPBE relaxation of a bulk crystal, in VASP, 2 runs (8 atoms): 49 to 155 s each on 16 vCPUs (AMD EPYC, Intel Xeon).", "RPBE bands of a bulk crystal, in VASP (8 atoms): 1,544 s on 32 vCPUs (AMD EPYC).", "PBEsol relaxation of a wire, in VASP, 2 runs (20 atoms): 441 to 649 s each on 32 vCPUs (AMD EPYC).", "r²SCAN relaxation of a wire, in VASP, 2 runs (20 atoms): 493 to 1,245 s each on 32 vCPUs (AMD EPYC, Intel Xeon).", "r²SCAN single point of a wire, in VASP, 8 runs (20 atoms): 509 to 3,038 s each on 32 vCPUs (AMD EPYC, Intel Xeon).", "r²SCAN relaxation of a wire, in VASP, which ended unfinished, 2 runs (20 atoms): 4,070 to 7,597 s each on 32 vCPUs (AMD EPYC, Intel Xeon).", "r²SCAN bands of a wire, in VASP, 2 runs (20 atoms): 2,618 to 3,715 s each on 32 vCPUs (Intel Xeon).", "r²SCAN single point of a bulk crystal, in VASP (8 atoms): 551 s on 16 vCPUs (AMD EPYC).", "PBEsol bands of a wire, in VASP, 2 runs (20 atoms): 1,121 to 1,536 s each on 32 vCPUs (Intel Xeon).", "PBEsol single point of a wire, in VASP, 2 runs (20 atoms): 271 to 347 s each on 32 vCPUs (AMD EPYC).", "PBEsol single point of a bulk crystal, in VASP (8 atoms): 290 s on 16 vCPUs (Intel Xeon).", "RPBE bands of a wire, in VASP, 2 runs (20 atoms): 1,416 to 1,874 s each on 32 vCPUs (AMD EPYC).", "RPBE single point of a wire, in VASP, 2 runs (20 atoms): 303 to 432 s each on 32 vCPUs (AMD EPYC, Intel Xeon).", "RPBE single point of a bulk crystal, in VASP (8 atoms): 220 s on 16 vCPUs (Intel Xeon).", "r²SCAN relaxation and then bands of a wire, in VASP (20 atoms): 6,660 s on 32 vCPUs (AMD EPYC)."]}